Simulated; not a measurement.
{"formula": "Cs4PbBr6", "space_group": "R-3c", "property": "the optical frequencies, with the atoms that move in each", "method": {"name": "lattice dynamics at Γ, starting from the crystal as relaxed in r²SCAN+rVV10", "program": "our DFT code", "run_in": "r²SCAN+rVV10", "as_run": ["Our DFT code calculated the vibrations at Γ from displacements in r²SCAN+rVV10, for the relaxed crystal."], "in_general": "The harmonic frequencies at the zone centre of the primitive cell are calculated in the ground state's own method and magnetic order, for a metal or an insulator. They leave out the longitudinal shift, anharmonicity and the rest of the zone, so they can't show that a crystal is stable. Against 15 or more crystals' measurements, r²SCAN's and HSE06's highest frequency was typically 2 or 3% off, more if soft. Our DFT code gives the force constants, or VASP the forces on displaced atoms, from which our own scripts take them. The scripts impose the crystal's symmetry and the acoustic sum rule, and find the modes."}, "notes": ["Our DFT code calculated the vibrations at Γ from displacements in r²SCAN+rVV10, for the relaxed crystal."], "structure": {"cell": {"a": 13.597, "c": 17.244}, "sites": [["Cs", "6a", 0, 0, 0.25], ["Cs", "18e", 0.3769, 0, 0.25], ["Pb", "6b", 0, 0, 0], ["Br", "36f", 0.0297, 0.1948, 0.398]], "relaxed_in": "r²SCAN+rVV10", "starting_structure": "a measured one from the Crystallography Open Database"}, "values": {"lowest_optical_vibration_at_Γ_in_cm⁻¹": 20, "highest_vibration_at_Γ_without_the_longitudinal_shift_in_cm⁻¹": 126}, "notes_on_the_results": {"notes": ["Optical vibrations at Γ in cm⁻¹, each with the element that has the largest share of its kinetic energy: 20 (×2, 67% Cs), 36 (×2, 44% Br), 37 (40% Pb), 37 (×2, 62% Cs), 39 (79% Cs), 41 (66% Cs), 42 (×2, 72% Cs), 42 (56% Cs), 45 (×2, 79% Cs), 47 (59% Cs), 48 (55% Br), 50 (×2, 82% Cs), 51 (69% Br), 51 (×2, 60% Cs), 57 (55% Cs), 58 (×2, 55% Cs), 58 (66% Br), 60 (×2, 86% Cs), 64 (81% Br), 67 (×2, 85% Br), 67 (×2, 91% Br), 68 (59% Cs), 70 (62% Br), 74 (×2, 56% Br), 75 (×2, 65% Br), 75 (87% Cs), 76 (×2, 86% Br), 79 (×2, 95% Br), 86 (×2, 65% Br), 88 (×2, 73% Br), 89 (99% Br), 89 (96% Br), 89 (58% Br), 92 (×2, 51% Br), 99 (52% Cs), 100 (55% Br), 101 (47% Cs), 105 (×2, 99% Br), 108 (×2, 60% Br), 111 (×2, 98% Br), 123 (99% Br), 126 (100% Br). In a polar crystal these are the transverse frequencies.", "Each element's frequency in cm⁻¹, if one of its atoms moved in every primitive cell, all in step, with the other atoms held, as a root mean square over sites and directions: Cs 58, Pb 72 and Br 80. The root mean square of all the frequencies at Γ, with the three acoustic ones as zero, is 72 cm⁻¹."]}, "run_times": {"this_calculation": ["Our DFT code, r²SCAN+rVV10 finite-difference Γ-point phonons with their ground state (22 atoms, 3×3×3 k-mesh): 83 s on 16 vCPUs (AMD EPYC)."]}}